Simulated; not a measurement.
{"molecule": "TiCpCl", "what": "How chloro(cyclopentadienyl)titanium ionises, takes up an electron and breaks into ions, in the gas", "formula": "C5H5ClTi", "ligands": {"Cp": "cyclopentadienyl"}, "about": "Each species is calculated as one molecule in vacuum, in its lowest form found. Molecules are chosen to fill series, and some have never been made.", "series": ["The ions of MCpCl, in the gas", "The ions of TiClX, in the gas", "The ions of TiCpX, in the gas", "The ions of TiCpₙCl, in the gas", "The ions of TiCp₂₋ₙClₙ, in the gas", "The ions of TiCpClₙ, in the gas", "Ions by the loss of Cp from MCpCl, in the gas", "Ions by the loss of X from TiClX, in the gas", "Ions by the loss of Cp from TiCpX, in the gas", "Ions by the loss of Cp from TiCpClₙ, in the gas", "Ions by the loss of Cl from MCpCl, in the gas", "Ions by the loss of Cl from TiClX, in the gas", "Ions by the loss of X from TiCpX, in the gas", "Ions by the loss of Cl from TiCpₙCl, in the gas", "Ions by the loss of Cl from TiCpClₙ, in the gas"], "method": {"program": "PySCF 2.15.1, with density fitting. Our own code converges most of its orbitals, by direct minimisation, moves the atoms, and does some of its sums in a faster order.", "structures": "Relaxed in ωB97X-D3(BJ) and def2-TZVP (def2-SVP on C and H past 12 atoms), with core potentials beyond Kr, and with diffuse s and p functions for an anion. Differences of its forces gave the harmonic vibrations. Hirshfeld's charges and spins rest on spherical, spin-restricted Hartree–Fock atoms in their ground configurations, with fractional fillings.", "search": "A neutral's shapes, conformers and spins were searched with the learned potential OrbMol-v2, and then with DFT. Each ion was relaxed in its likely spins, first in def2-SVP, from the neutral's structure, from forms that the potential proposed and, with up to 8 atoms, from stretched and bent ones. It's the lowest form that any start reached, even if its bonds changed. Other isomers weren't searched for, and may lie lower.", "energies": "Differences of single points on those structures, with all electrons and scalar relativity (X2C), in x2c-TZVPPall with diffuse s, p and d functions (on H, x2c-TZVPall with a diffuse s). Each electronic state is the lowest found in ωB97X-D3(BJ), and the other methods start from it. Open shells are unrestricted, and so is a singlet where that was found to lower it. The main method is ωB97M-V, whose VV10 term is added after convergence, and B2GP-PLYP is a double hybrid. Each species has the spin that is lowest in ωB97M-V, unless all three other functionals put another lower. PBE0, and r²SCAN more so, tend to spread a hole or an extra electron too widely, which makes such ions too stable. An anion counts only if it holds its electron, in ωB97M-V and at its own structure, since the energy of one that doesn't depends on the basis.", "CCSD(T)": "On BHandHLYP's determinant of the same state, in x2c-QZVPPall with diffuse s to f functions (on H, x2c-TZVPPall with diffuse s and p). The empty orbitals are cut to the natural ones with fillings over about 10⁻⁴, and MP2 adds the rest. The valence is correlated, with the outer core of groups 1 to 12 and the filled d shell of groups 13 and 14. It isn't extrapolated to a complete basis.", "shared_terms": "Every method's value includes the same spin–orbit shift, from two-component X2C with Boettger's screening, in a split-valence basis, with 30% exact and 70% non-collinear Slater exchange, whose spin part is scaled where a transition metal's spin would otherwise change. In tests that scaling itself lowered a state by up to 0.14 eV (2% of an ionisation energy), and which states had it isn't recorded. The shift can also miss much of a degenerate level's lowering, which matters most in small radicals of heavy metals. Adiabatic values and thresholds are for 0 K, with the same unscaled zero-point energies. Vertical ones have none. An affinity is positive where the anion lies below the neutral.", "neutrals_whose_search_was_refined_in_PBE0-D3(BJ)_in_dft": ["TiCl", "Cp"]}, "checks_against_measurements": ["On 24 measured vertical ionisation energies of transition metals' compounds (d⁰ and d¹⁰ halides and oxides, metallocenes and two carbonyls), ωB97M-V is off by a mean of 0.22 eV (2.3%), which passes the limit of 5% that was set beforehand, as do its trends. It had no case like this one, so this counts as unchecked.", "On 23 measured adiabatic ionisation energies of transition metals' compounds (small oxides, carbonyls, Cp compounds and three monofluorides), ωB97M-V is off by a mean of 0.22 eV (2.9%), which passes the limit of 5% that was set beforehand, as do its trends. It had no case like this one, so this counts as unchecked.", "On 36 measured adiabatic electron affinities of transition metals' compounds (mostly oxides and carbonyls, with only two halides), ωB97M-V is off by a mean of 0.20 eV (9.8%), which passes the limit of 12% that was set beforehand, as do its trends. It had no case like this one, so this counts as unchecked.", "On 14 measured vertical detachment energies (two thirds of them of metal halides' closed-shell anions), ωB97M-V is off by a mean of 0.13 eV (2.7%), but that is too few to judge. It gave no value for 1 more. Its mean signed error is -2.0%, and its largest is 0.22 eV. Its differences between related molecules are 17% off, and 5 of the 5 that are clearly not zero have the right sign. The other methods' mean errors are PBE0-D3(BJ) 11.1% on 14, r²SCAN-D4 15.0% on 14, B2GP-PLYP-D3(BJ) 5.4% on 14, CCSD(T) 1.2% on 14.", "On 16 measured thresholds of dissociative ionisation (of halomethanes, three hydrides and three carbonyls), ωB97M-V is off by a mean of 0.25 eV (2.1%), which passes the limit of 3% that was set beforehand, as do its trends. It had no case like this one, so this counts as unchecked.", "Vertical affinities and the other thresholds have no check of their own."], "check_of_the_search": "120 of these molecules, of up to 25 atoms, were drawn at random and calculated again from other starts, with twice the search. Of 63 main-group ones, 59 kept their ionisation energies and adiabatic affinity within 0.05 eV (about 0.5% of an ionisation energy), and in 1 a value changed by over 0.2 eV or only one search found the ion. Of 57 with a transition metal, 54 kept their ionisation energies and adiabatic affinity within 0.05 eV (about 0.5% of an ionisation energy), and in none a value changed by over 0.2 eV or only one search found the ion.", "check_in_a_second_code": "Psi4 1.11 repeated ωB97M-V's single points for 56 small molecules drawn at random, from its own first guess and with no search for the electronic state. Of 99 adiabatic ionisation energies and affinities, 88 agree within 0.02 eV (about 0.2% of an ionisation energy, or 1% of an affinity), and 9 differ by over 0.1 eV. In 8 of those Psi4's total energies are the higher, as they would be if it stopped in a higher state. The median difference is 0.3 meV. ", "doubts": ["Some of these results are doubtful; see the notes after them."], "ionisation": {"vertical_ionisation_energy": {"eV": {"ωB97M-V": 6.89, "PBE0-D3(BJ)": 6.84, "r²SCAN-D4": 6.81, "B2GP-PLYP-D3(BJ)": 6.8, "CCSD(T)": 6.89}, "agreement": "They agree on its sign, and span 0.09 eV (1% of ωB97M-V's).", "of_which_eV": {"spin–orbit": 0.0}}, "adiabatic_ionisation_energy": {"eV": {"ωB97M-V": 6.8, "PBE0-D3(BJ)": 6.74, "r²SCAN-D4": 6.73, "B2GP-PLYP-D3(BJ)": 6.72, "CCSD(T)": 6.77}, "agreement": "They agree on its sign, and span 0.08 eV (1% of ωB97M-V's).", "of_which_eV": {"zero-point": 0.02, "spin–orbit": 0.0}}, "the_ion's_relaxation_from_the_neutral's_structure_in_ωB97M-V_eV": -0.11, "the_orbital_that_is_emptied_in_ωB97M-V": {"percent_on": {"Ti 3d": 70, "Ti 4s": 23}, "rms_radius_Å": 1.4, "without_that_electron_it_is_a": "doublet"}}, "attachment": {"vertical_electron_affinity": {"eV": {"ωB97M-V": 0.38, "PBE0-D3(BJ)": 0.57, "r²SCAN-D4": 0.66, "B2GP-PLYP-D3(BJ)": 0.46, "CCSD(T)": 0.49}, "agreement": "They agree on its sign, and span 0.28 eV (74% of ωB97M-V's).", "of_which_eV": {"spin–orbit": 0.0}}, "adiabatic_electron_affinity": {"eV": {"ωB97M-V": 0.47, "PBE0-D3(BJ)": 0.63, "r²SCAN-D4": 0.73, "B2GP-PLYP-D3(BJ)": 0.53, "CCSD(T)": 0.55}, "agreement": "They agree on its sign, and span 0.26 eV (55% of ωB97M-V's).", "of_which_eV": {"zero-point": 0.04, "spin–orbit": 0.0}}, "anion's_vertical_detachment_energy": {"eV": {"ωB97M-V": 0.49, "PBE0-D3(BJ)": 0.68, "r²SCAN-D4": 0.78, "B2GP-PLYP-D3(BJ)": 0.56, "CCSD(T)": 0.59}, "agreement": "They agree on its sign, and span 0.29 eV (59% of ωB97M-V's).", "of_which_eV": {"spin–orbit": 0.0}}, "the_ion's_relaxation_from_the_neutral's_structure_in_ωB97M-V_eV": -0.05, "the_extra_electron's_orbital_in_the_relaxed_anion_in_ωB97M-V": {"percent_on": {"Ti 3d": 89, "C 2p": 10}, "rms_radius_Å": 1.4, "without_that_electron_it_is_a": "triplet"}}, "breaking": {"a_threshold_is": "The least energy that an electron has to bring, for two parts at rest in their lowest forms. An ion can appear later than that, since no barrier or rate of breaking is calculated, and attachment happens only at the molecule's resonances, which aren't calculated either. A negative threshold means that the step gives out energy. To break a bond into neutrals or an ion pair, an electron usually has to excite the molecule first, which can take several eV more than the energy given. Only the breaks that are listed were calculated, and another, such as one within a ligand or the loss of H2 or HX, may need less.", "breaks": [{"parts": [{"species": "TiCl", "name": "titanium monochloride", "spins": {"TiCl": "quartet", "TiCl⁺": "triplet", "TiCl⁻": "triplet"}, "in_ωB97M-V_eV": {"adiabatic ionisation energy": 6.91, "adiabatic electron affinity": 1.16}}, {"species": "Cp", "name": "cyclopentadienyl radical", "spins": {"Cp": "doublet", "Cp⁺": "triplet", "Cp⁻": "singlet"}, "in_ωB97M-V_eV": {"adiabatic ionisation energy": 8.32, "adiabatic electron affinity": 1.78}}], "thresholds": [{"bond dissociation energy at 0 K": "TiCpCl → TiCl + Cp", "eV": {"ωB97M-V": 4.59, "PBE0-D3(BJ)": 4.52, "r²SCAN-D4": 4.44, "B2GP-PLYP-D3(BJ)": 4.71, "CCSD(T)": 4.88}, "agreement": "They agree on its sign, and span 0.44 eV (10% of ωB97M-V's).", "of_which_eV": {"zero-point": -0.16, "spin–orbit": 0.0}}, {"dissociative ionisation": "e⁻ + TiCpCl → TiCl⁺ + Cp + 2 e⁻", "eV": {"ωB97M-V": 11.51, "PBE0-D3(BJ)": 11.58, "r²SCAN-D4": 11.62, "B2GP-PLYP-D3(BJ)": 11.67, "CCSD(T)": 11.89}, "agreement": "They agree on its sign, and span 0.38 eV (3% of ωB97M-V's).", "of_which_eV": {"zero-point": -0.15, "spin–orbit": 0.0}, "dissociation_energy_of_TiCpCl⁺_into_these_in_ωB97M-V_eV": 4.7}, {"dissociative ionisation": "e⁻ + TiCpCl → TiCl + Cp⁺ + 2 e⁻", "eV": {"ωB97M-V": 12.91, "PBE0-D3(BJ)": 12.77, "r²SCAN-D4": 12.64, "B2GP-PLYP-D3(BJ)": 12.9, "CCSD(T)": 13.28}, "agreement": "They agree on its sign, and span 0.64 eV (5% of ωB97M-V's).", "of_which_eV": {"zero-point": -0.08, "spin–orbit": 0.0}, "dissociation_energy_of_TiCpCl⁺_into_these_in_ωB97M-V_eV": 6.11}, {"dissociative attachment": "e⁻ + TiCpCl → TiCl⁻ + Cp", "eV": {"ωB97M-V": 3.43, "PBE0-D3(BJ)": 3.55, "r²SCAN-D4": 3.56, "B2GP-PLYP-D3(BJ)": 3.58, "CCSD(T)": 3.6}, "agreement": "They agree on its sign, and span 0.17 eV (5% of ωB97M-V's).", "of_which_eV": {"zero-point": -0.16, "spin–orbit": 0.0}, "dissociation_energy_of_TiCpCl⁻_into_these_in_ωB97M-V_eV": 3.9}, {"dissociative attachment": "e⁻ + TiCpCl → TiCl + Cp⁻", "eV": {"ωB97M-V": 2.81, "PBE0-D3(BJ)": 2.79, "r²SCAN-D4": 2.75, "B2GP-PLYP-D3(BJ)": 2.88, "CCSD(T)": 3.07}, "agreement": "They agree on its sign, and span 0.32 eV (11% of ωB97M-V's).", "of_which_eV": {"zero-point": -0.15, "spin–orbit": 0.0}, "dissociation_energy_of_TiCpCl⁻_into_these_in_ωB97M-V_eV": 3.28}, {"ion pair": "e⁻ + TiCpCl → TiCl⁺ + Cp⁻ + e⁻", "eV": {"ωB97M-V": 9.73, "PBE0-D3(BJ)": 9.85, "r²SCAN-D4": 9.93, "B2GP-PLYP-D3(BJ)": 9.84, "CCSD(T)": 10.07}, "agreement": "They agree on its sign, and span 0.34 eV (3% of ωB97M-V's).", "of_which_eV": {"zero-point": -0.15, "spin–orbit": 0.0}}]}, {"parts": [{"species": "TiCp", "name": "(cyclopentadienyl)titanium", "spins": {"TiCp": "quartet", "TiCp⁺": "triplet", "TiCp⁻": "triplet"}, "in_ωB97M-V_eV": {"adiabatic ionisation energy": 5.41, "adiabatic electron affinity": 0.54}}, {"species": "Cl", "name": "chlorine atom", "spins": {"Cl": "doublet", "Cl⁺": "triplet", "Cl⁻": "singlet"}, "in_ωB97M-V_eV": {"adiabatic ionisation energy": 12.99, "adiabatic electron affinity": 3.59}}], "thresholds": [{"bond dissociation energy at 0 K": "TiCpCl → TiCp + Cl", "eV": {"ωB97M-V": 5.54, "PBE0-D3(BJ)": 5.44, "r²SCAN-D4": 5.52, "B2GP-PLYP-D3(BJ)": 5.49, "CCSD(T)": 5.51}, "agreement": "They agree on its sign, and span 0.10 eV (2% of ωB97M-V's).", "of_which_eV": {"zero-point": -0.04, "spin–orbit": -0.04}}, {"dissociative ionisation": "e⁻ + TiCpCl → TiCp⁺ + Cl + 2 e⁻", "eV": {"ωB97M-V": 10.95, "PBE0-D3(BJ)": 10.94, "r²SCAN-D4": 11.05, "B2GP-PLYP-D3(BJ)": 11.02, "CCSD(T)": 11.09}, "agreement": "They agree on its sign, and span 0.15 eV (1% of ωB97M-V's).", "of_which_eV": {"zero-point": -0.03, "spin–orbit": -0.04}, "dissociation_energy_of_TiCpCl⁺_into_these_in_ωB97M-V_eV": 4.15}, {"dissociative ionisation": "e⁻ + TiCpCl → TiCp + Cl⁺ + 2 e⁻", "eV": {"ωB97M-V": 18.53, "PBE0-D3(BJ)": 18.41, "r²SCAN-D4": 18.55, "B2GP-PLYP-D3(BJ)": 18.38, "CCSD(T)": 18.41}, "agreement": "They agree on its sign, and span 0.17 eV (1% of ωB97M-V's).", "of_which_eV": {"zero-point": -0.04, "spin–orbit": -0.01}, "dissociation_energy_of_TiCpCl⁺_into_these_in_ωB97M-V_eV": 11.72}, {"dissociative attachment": "e⁻ + TiCpCl → TiCp⁻ + Cl", "eV": {"ωB97M-V": 5.0, "PBE0-D3(BJ)": 5.11, "r²SCAN-D4": 5.14, "B2GP-PLYP-D3(BJ)": 5.05, "CCSD(T)": 4.92}, "agreement": "They agree on its sign, and span 0.22 eV (4% of ωB97M-V's).", "of_which_eV": {"zero-point": -0.06, "spin–orbit": -0.04}, "dissociation_energy_of_TiCpCl⁻_into_these_in_ωB97M-V_eV": 5.47}, {"dissociative attachment": "e⁻ + TiCpCl → TiCp + Cl⁻", "eV": {"ωB97M-V": 1.96, "PBE0-D3(BJ)": 1.92, "r²SCAN-D4": 1.95, "B2GP-PLYP-D3(BJ)": 1.98, "CCSD(T)": 1.99}, "agreement": "They agree on its sign, and span 0.07 eV (4% of ωB97M-V's).", "of_which_eV": {"zero-point": -0.04, "spin–orbit": 0.0}, "dissociation_energy_of_TiCpCl⁻_into_these_in_ωB97M-V_eV": 2.43}, {"ion pair": "e⁻ + TiCpCl → TiCp⁺ + Cl⁻ + e⁻", "eV": {"ωB97M-V": 7.37, "PBE0-D3(BJ)": 7.42, "r²SCAN-D4": 7.48, "B2GP-PLYP-D3(BJ)": 7.51, "CCSD(T)": 7.57}, "agreement": "They agree on its sign, and span 0.20 eV (3% of ωB97M-V's).", "of_which_eV": {"zero-point": -0.03, "spin–orbit": 0.0}}]}], "notes": ["In ωB97M-V the lowest dissociative ionisation here is e⁻ + TiCpCl → TiCp⁺ + Cl + 2 e⁻, at 10.95 eV. It's the lowest in the other methods too.", "In ωB97M-V the lowest dissociative attachment here is e⁻ + TiCpCl → TiCp + Cl⁻, at 1.96 eV. It's the lowest in the other methods too."]}, "structures": [{"species": "TiCpCl", "spin": "triplet", "⟨S²⟩_in_ωB97M-V": 2.0, "spins_relaxed": ["singlet", "triplet"], "electronic_energies_of_other_low_spins_over_this_one_eV": {"singlet": {"ωB97M-V": 0.31, "PBE0-D3(BJ)": 0.32, "r²SCAN-D4": 0.36, "B2GP-PLYP-D3(BJ)": 0.35, "note": "This is a mixture of spins (⟨S²⟩ is 0.97 in ωB97M-V), so the pure singlet's gap may differ much. It's probably about twice as large."}}, "starts_relaxed": {"by the learned potential": 50, "by DFT": 2}, "in_ωB97X-D3(BJ)": {"parts": [{"part": "Ti", "count": 1, "Hirshfeld_charge_e": 0.38, "Hirshfeld_spin": 1.81}, {"part": "Cp", "count": 1, "distances_Å": {"Ti–C": [2.314, 2.329, 2.343, 2.369, 2.378]}, "Hirshfeld_charge_e": -0.08, "Hirshfeld_spin": 0.17}, {"part": "Cl", "count": 1, "distances_Å": {"Ti–Cl": 2.279}, "Hirshfeld_charge_e": -0.3, "Hirshfeld_spin": 0.03}], "angles_degrees": {"Cl–Ti–Cp": [178]}, "zero_point_energy_eV": 2.318, "atoms_Å": "Ti 0.000 0.000 0.000; C -0.265 -1.667 1.676; C 0.223 -0.501 2.305; C -0.742 0.522 2.145; C -1.832 -0.017 1.413; C -1.532 -1.372 1.123; H 0.250 -2.615 1.612; H 1.174 -0.404 2.810; H -0.666 1.531 2.526; H -2.738 0.506 1.144; H -2.163 -2.061 0.580; Cl 0.895 0.732 -1.964"}}, {"species": "TiCpCl⁺", "spin": "doublet", "⟨S²⟩_in_ωB97M-V": 0.76, "spins_relaxed": ["doublet", "quartet"], "starts_relaxed": {"by the learned potential": 22, "by DFT": 4}, "in_ωB97X-D3(BJ)": {"parts": [{"part": "Ti", "count": 1, "Hirshfeld_charge_e": 0.76, "Hirshfeld_spin": 0.97}, {"part": "Cp", "count": 1, "distances_Å": {"Ti–C": [2.257, 2.26, 2.295, 2.3, 2.323]}, "Hirshfeld_charge_e": 0.35, "Hirshfeld_spin": 0.04}, {"part": "Cl", "count": 1, "distances_Å": {"Ti–Cl": 2.18}, "Hirshfeld_charge_e": -0.11, "Hirshfeld_spin": -0.01}], "angles_degrees": {"Cl–Ti–Cp": [177]}, "zero_point_energy_eV": 2.338, "atoms_Å": "Ti 0.000 0.000 0.000; C -0.225 -1.638 1.598; C 0.257 -0.483 2.258; C -0.708 0.544 2.115; C -1.797 0.022 1.366; C -1.497 -1.331 1.046; H 0.293 -2.585 1.515; H 1.213 -0.390 2.758; H -0.623 1.553 2.496; H -2.695 0.559 1.090; H -2.126 -2.007 0.480; Cl 0.777 0.650 -1.930"}}, {"species": "TiCpCl⁻", "spin": "quartet", "⟨S²⟩_in_ωB97M-V": 3.75, "spins_relaxed": ["doublet", "quartet"], "electronic_energies_of_other_low_spins_over_this_one_eV": {"doublet": {"ωB97M-V": 0.1, "PBE0-D3(BJ)": 0.34, "r²SCAN-D4": 0.31, "B2GP-PLYP-D3(BJ)": 0.5, "note": "This is a mixture of spins (⟨S²⟩ is 1.08 in ωB97M-V), so the pure doublet's gap may differ much."}}, "starts_relaxed": {"by the learned potential": 36, "by DFT": 5}, "in_ωB97X-D3(BJ)": {"parts": [{"part": "Ti", "count": 1, "Hirshfeld_charge_e": -0.04, "Hirshfeld_spin": 2.47}, {"part": "Cp", "count": 1, "distances_Å": {"Ti–C": [2.351, 2.351, 2.352, 2.352, 2.352]}, "Hirshfeld_charge_e": -0.53, "Hirshfeld_spin": 0.48}, {"part": "Cl", "count": 1, "distances_Å": {"Ti–Cl": 2.378}, "Hirshfeld_charge_e": -0.43, "Hirshfeld_spin": 0.04}], "angles_degrees": {"Cl–Ti–Cp": [179]}, "zero_point_energy_eV": 2.277, "atoms_Å": "Ti 0.000 0.000 0.000; C 0.206 -1.969 -1.268; C -1.170 -1.622 -1.237; C -1.325 -0.379 -1.906; C -0.044 0.042 -2.351; C 0.903 -0.940 -1.956; H 0.646 -2.863 -0.849; H -1.963 -2.206 -0.792; H -2.256 0.149 -2.059; H 0.172 0.949 -2.899; H 1.965 -0.914 -2.152; Cl 0.361 1.137 2.058"}}], "notes_on_the_results": {"doubts": ["ωB97M-V is 0.38 eV from CCSD(T) for e⁻ + TiCpCl → TiCl⁺ + Cp + 2 e⁻ (and over 0.35 eV for 1 more threshold), so the main value is unsure.", "The doublet of TiCpCl⁻ lies too close to its quartet to be sure of its spin.", "The doublet of TiCp lies too close to its quartet to be sure of its spin.", "The methods disagree on the spin of TiCp⁻: the quintet is lower in PBE0-D3(BJ) and r²SCAN-D4, by up to 0.15 eV. The relaxed TiCp⁻ is taken as the triplet in every method.", "In r²SCAN-D4, TiCp⁻ slid away from the electronic state that it started in."]}, "run_times": ["search over shapes, conformers and spins, with the learned potential OrbMol-v2, 2 runs (11 to 12 atoms): 21 to 57 s each on 4 vCPUs (AMD EPYC, Intel Xeon).", "ωB97X-D3(BJ) relaxations of a neutral species, with its vibrations, and its single points in four functionals and with spin–orbit coupling, and its ions at that structure, its Hartree–Fock orbitals and its dipole in small fields, in PySCF, 2 runs (11 to 12 atoms): 1,520 to 2,013 s each on 8 vCPUs (AMD EPYC).", "CCSD(T) in a quadruple-zeta basis, in PySCF, 12 runs (11 to 12 atoms): 770 to 6,065 s each on 16 vCPUs (AMD EPYC).", "search over the ions' shapes, conformers and spins, with the learned potential OrbMol-v2, 3 runs (10 to 12 atoms): 28 to 55 s each on 4 vCPUs (AMD EPYC).", "ωB97X-D3(BJ) relaxations of a cation, with its vibrations, and its single points in four functionals and with spin–orbit coupling, in PySCF, 2 runs (11 to 12 atoms): 994 to 1,876 s each on 8 vCPUs (AMD EPYC, Intel Xeon).", "ωB97X-D3(BJ) relaxations of an anion, with its vibrations, and its single points in four functionals and with spin–orbit coupling, in PySCF, 2 runs (11 to 12 atoms): 2,228 to 2,276 s each on 8 vCPUs (AMD EPYC, Intel Xeon).", "ωB97X-D3(BJ) relaxations of a neutral species, with its vibrations, and its single points in four functionals and with spin–orbit coupling, and its ions at that structure, its Hartree–Fock orbitals and its dipole in small fields, in PySCF, 3 runs (1 to 10 atoms): 20 to 519 s each on 4 vCPUs (AMD EPYC).", "CCSD(T) in a quadruple-zeta basis, in PySCF, 6 runs (1 to 2 atoms): 6 to 219 s each on 4 vCPUs (AMD EPYC, Intel Xeon).", "ωB97X-D3(BJ) relaxations of a cation, with its vibrations, and its single points in four functionals and with spin–orbit coupling, in PySCF, 3 runs (1 to 10 atoms): 14 to 537 s each on 4 vCPUs (AMD EPYC).", "ωB97X-D3(BJ) relaxations of an anion, with its vibrations, and its single points in four functionals and with spin–orbit coupling, in PySCF, 3 runs (1 to 10 atoms): 13 to 441 s each on 4 vCPUs (AMD EPYC).", "CCSD(T) in a quadruple-zeta basis, in PySCF, 3 runs (10 atoms): 145 to 487 s each on 8 vCPUs (AMD EPYC, Intel Xeon)."]}